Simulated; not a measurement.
{"formula": "CrMnRu2", "space_group": "Amm2", "property": "electric field gradients and quadrupole couplings", "method": {"name": "r²SCAN", "program": "dft", "known_error": "In our tests on 74 crystals, none a known magnet or with a U, 83 quadrupole couplings lay typically 10% from the measured ones, but small ones can be far off, and in four salts with nearly degenerate d orbitals Fe's Mössbauer splittings were mostly 1.6 to 3 times too large."}, "notes": ["The gradients are for atoms at rest. Vzz is the tensor's principal value of largest size. A coupling is the size of eQVzz/h, for the isotope's tabulated quadrupole moment Q (Stone, IAEA, INDC(NDS)-0833, 2021). A site's number counts its element's sites in the structure's order.", "The gradients are those of the magnetic state, whose order, uneven filling of the orbitals or slight distortion can give a site a gradient or an asymmetry that the structure's symmetry forbids. Where it makes a site's atoms differ, the largest is given. An NQR line leaves out the hyperfine field of that order, which would split it.", "The remaining notes are on the crystal's structure and ground state.", "r²SCAN puts the magnetic metals Cr, Fe and Co too low in energy beside many of their compounds, so one that has been made can seem unstable, most of all where that element is among its competing phases.", "r²SCAN can give a metal moments that are too large, or that the real one lacks, and can choose the wrong order."], "caution": "Some of these results are doubtful; see the notes after them.", "values": {"sites": {"Cr": {"Vzz_1e21_V_per_m2": 1.64, "asymmetry": 0.15, "isotope": "53Cr", "quadrupole_coupling_size_MHz": 5.96, "highest_NQR_line_MHz": 2.99}, "Mn": {"Vzz_1e21_V_per_m2": 2.99, "asymmetry": 0.03, "Vzz_axis": "along b (towards a neighbouring Mn)", "isotope": "55Mn", "quadrupole_coupling_size_MHz": 23.8, "highest_NQR_line_MHz": 7.15}, "Ru1": {"Vzz_1e21_V_per_m2": -1.08, "asymmetry": 0.15, "isotope": "101Ru", "quadrupole_coupling_size_MHz": 12.0, "highest_NQR_line_MHz": 3.6}, "Ru2": {"Vzz_1e21_V_per_m2": 1.97, "asymmetry": 0.32, "isotope": "101Ru", "quadrupole_coupling_size_MHz": 21.9, "highest_NQR_line_MHz": 6.43}}}, "structure": {"cell": {"a": 4.063, "b": 2.662, "c": 9.849}, "sites": [["Cr", "2a", 0, 0, 0], ["Mn", "2b", 0.5, 0, 0.131], ["Ru", "2a", 0, 0, 0.7468], ["Ru", "2b", 0.5, 0, 0.3832]], "relaxed_in": "r²SCAN", "starting_structure": "a calculated one from the Alexandria database"}, "ground_state": {"method": "r²SCAN", "program": "dft", "energy_above_hull_meV_per_atom": 141, "magnetic_order": "antiferromagnetic"}, "notes_on_the_results": {"notes": ["By Löwdin's projections, Mn's d orbitals hold 5.63 electrons, and dxy + dx²−y² − (dxz + dyz)/2 − dz² is +0.04, with z along the axis of Vzz. These counts move charge from anions to cations, so they compare only between sites with like neighbours, and to about 0.03 electron. A positive imbalance makes Vzz more positive, but uneven p orbitals, which aren't counted, often outweigh it.", "At Cr, Ru1 and Ru2, a coarser mesh of k-points may change the gradient by up to a quarter, or by 0.04 × 10²¹ V/m² where it is small.", "The remaining notes are on the crystal's structure and ground state.", "Another structure of this formula, one built by analogy with a form of VMnRu₂, in space group Fm-3m, lies 31 meV per atom below the crystal.", "In its magnetic order, a distortion strains the crystal by up to 0.3% and shifts atoms by up to 0.07 Å, which is averaged out in the structure that is given."]}, "run_times": {"this_property": ["r²SCAN single point with electric field gradients, 2 runs (8 atoms, spin-polarised): 53 s (1,728 k-points) and 5.9 min (3,520 k-points) on 16 vCPUs.", "r²SCAN single point (8 atoms, 780 k-points, spin-polarised): 35 s on 16 vCPUs (AMD EPYC).", "Together these used 2.0 vCPU-hours."]}}